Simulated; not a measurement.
{"formula": "BaIr2Zn2B", "space_group": "P4/mmm", "property": "optical response and colour of a metal", "method": {"name": "r²SCAN", "program": "dft", "known_error": "In our tests on 21 metals, its reflectance near 633 nm missed the measured one by 4 percentage points in the median, but by 19 to 28 in copper, TiN and AuAl₂, and in an earlier test by 38 in VN."}, "notes": ["The spectrum is that of independent particles, without local fields or spin–orbit coupling. The free electrons' damping isn't calculated, but taken as 0.1 eV. The transitions between bands are smeared by 0.1 eV, and their lifetimes, which would smooth peaks and dips, are left out.", "A reflectance is a flat surface's at normal incidence, and the colour is that of its mirror reflection in daylight. They and ε are means over polarisations. The film is free-standing and has that mean ε, and the sunlight is AM1.5G. The sphere is far smaller than the wavelength, and a value for a range is a mean over photon energy. The dip is the lowest clear local minimum from 390 to 750 nm, and its place is only rough.", "The lowest plasmon is taken as the first energy at which ε₁ rises through zero with an ε₂ under 2, or under 5 if that zero is sharp. The strongest peak of energy loss can lie far higher. Over 8 eV ε₁ often grazes zero, so the plasmon can be many eV wide, and another zero could have counted. Its energy hasn't been tested against measurement."], "values": {"unscreened_plasma_energy_of_free_electrons_eV": 3.76, "polarisation_of_plasmon_and_onset": "none, as they are those of the mean ε", "lowest_plasmon_eV": 13.0, "interband_onset_eV": null, "reflectance_percent": {"450 nm": 43, "550 nm": 41, "633 nm": 40, "650 nm": 39}, "permittivity_at_633_nm": {"ε1": 6.8, "ε2": 13}, "dip_in_reflectance": {"wavelength_nm": 660, "reflectance_percent": 39}, "interband_ε2": {"0.5 eV": 1.9, "0.75 eV": 4.7, "1 eV": 5.2, "1.25 eV": 10, "1.5 eV": 19, "2 eV": 13, "3 eV": 14, "5 eV": 6.7}, "colour_CIELAB": {"L*": 70, "a*": 0, "b*": -3, "C*": 3}, "sunlight_absorbed_by_an_opaque_piece_percent": 56, "daylight_through_a_10_nm_film_percent": 33, "width_of_hyperbolic_range_eV": 0.0, "absorption_of_a_small_sphere_in_water_um2_per_um3": {"400 to 700 nm": 12, "700 to 1350 nm": 5.7}, "mean_interband_ε2_from_800_to_2500_nm": 8.0}, "structure": {"cell": {"a": 4.174, "c": 6.075}, "sites": [["Ba", "1a", 0, 0, 0], ["Ir", "2e", 0, 0.5, 0.5], ["Zn", "2h", 0.5, 0.5, 0.2388], ["B", "1b", 0, 0, 0.5]], "relaxed_in": "r²SCAN", "starting_structure": "a calculated one from the Alexandria database"}, "ground_state": {"method": "r²SCAN", "program": "dft", "energy_above_hull_meV_per_atom": 3, "magnetic_order": "none"}, "notes_on_the_results": {"notes": ["The free electrons' plasma energy is 3.76 eV (3.7 across c and 3.8 along c). The mean ε₁ first rises through zero at 0.84 eV, but with an ε₂ of 7.0 that is too damped to count as a plasmon. The lowest zero that is sharp, or has little loss, is the plasmon at 13.00 eV. By axis, the lowest plasmons are: 0.81 eV across c and none under 8 eV (a zero at 0.97 eV is too damped) along c.", "Up to 8 eV, the mean ε₂ of the transitions between bands has local peaks of 19 at 1.6 eV, 14 at 2.6 eV and 7.2 at 6.0 eV. It is already over 1 at 0.3 eV, the lowest energy that is looked at, so no onset is given. A clear window, in which it stays under 1 just above the plasmon, is looked for only where the plasmon lies under 5 eV.", "At 633 nm, by axis, ε is 6.2 + 17i across c and 7.8 + 4.8i along c. Depending on the polarisation, it reflects 46% across c and 27% along c, a contrast of 19 points.", "Between 0.5 and 5 eV, a small sphere of it in water absorbs with its most prominent peak at 0.77 eV, where its cross-section for each volume is 14 μm² per μm³ and ε is −2.7 + 4.3i for the polarisation that absorbs most. By 5 eV that cross-section has risen further, to 62. The sphere's plasmon needs ε₁ near −3.5 and a small ε₂.", "From 4.15 eV to 5.98 eV, ε₁ is negative for one polarisation and positive for another, and that is the widest of several such stretches. But to count as hyperbolic it has to be larger in size than ε₂ in both, and no such range is 0.05 eV wide. Within that stretch it comes nearest at 5.52 eV, where ε is 2.8 + 6.2i across c and −1.2 + 5.4i along c."]}, "run_times": {"this_property": ["r²SCAN single point with independent-particle optics (6 atoms, 576 k-points, 47 empty bands): 3.6 min on 4 vCPUs (AMD EPYC)."]}}